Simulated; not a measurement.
{"property": "hyperfine couplings of a paramagnetic defect, as ESR and ENDOR would see them", "host": "monoclinic HfO₂", "formula": "HfO2", "defect": "Fe on a site of Hf", "symbol": "Fe_Hf", "charge": -1, "spin_S": "5/2", "method": "Every coupling is calculated by DFT, and not measured, in the plane-wave PAW program VASP 6.6.1 (a patched build), with the tensors as in Szász, Hornos, Marsman and Gali (Phys. Rev. B 88, 075202). Each is under its method's name: the screened hybrid HSE06; DD-PBE0, an unscreened hybrid with a share of 1/ε∞ = 0.22 of exact exchange (with ε∞ from r²SCAN in our DFT code); the meta-GGA r²SCAN; or the GGA PBEsol. With less exact exchange a trapped carrier tends to spread further. The cell has 144 sites, on r²SCAN's lattice from our DFT code, with the Γ point alone, a cutoff of 400 eV and the PAW files Fe_pv, Hf_sv and O. The starting structure and the spin came from an earlier search over sites, shapes and spins, in r²SCAN and HSE06 in our DFT code. HSE06 relaxed it at that spin, aiming at forces under 0.05 eV/Å. Each method was then made self-consistent at that one structure and spin, from HSE06's orbitals. The contact term includes VASP's perturbative term for the core's polarisation at Fe and O, which VASP finds with a GGA's potential in every method. It leaves out the frozen core's polarisation at Hf. No quadrupole coupling is given for Hf, as the field gradient there depends too much on the PAW file or on spin–orbit coupling. No zero-field splitting is given, since this method can't give one for spins on heavier atoms or on separate anions. The calculation is scalar-relativistic, with no spin–orbit coupling, and so has no g shift and no orbital term. It has no vibrations either. Nuclear spins, moments and abundances are from EasySpin's table, after Stone (IAEA INDC(NDS)-0658 and 0650).", "lab_check": "For transition-metal guests' own nuclei, the method missed its check against 28 measured couplings: HSE06's median error in a coupling's size was 39%, with 8 within 30%. DD-PBE0's was 39%, r²SCAN's 51% and PBEsol's 48%. Even the 16 d³ and d⁵ ions of V to Fe, which have little orbital moment, were all too small in size in HSE06, by 30 to 57%. The 5 d⁷ and d⁸ ions of Co, Ni and Cu, whose orbital term is left out, were all too large, by 15 to 216%. For nuclei other than transition-metal guests' own, the method passed its check against 73 measured couplings of 45 centres: HSE06's median error in a coupling's size was 7%, with 65 within 30%. DD-PBE0's was 7%, r²SCAN's 10% and PBEsol's 19%. HSE06's median error in 16 measured quadrupole couplings' sizes was 8%, and 58 of 71 centres had the point group of their source's model. Signs weren't checked, and many of the measured values were read from abstracts or from others' tables. Another 8 measured centres have no finished calculation.", "known_error": "In tests in HSE06 on a few centres, the largest coupling of the atom with the most spin changed by up to 7% in a cell twice as large (5 centres, in SiC, AlN, Si₃N₄ and HfO₂), by up to 3% with a higher cutoff and finer grids (9 centres), and by under 1% when relaxed further (10). In the first two of those tests, weaker couplings changed by up to 11% and 6%. All of those were at the Γ point. For five more centres in smaller cells of InGaZnO₄, In₂O₃ and ZnO, three of them at a mean-value point, the higher cutoff and finer grids changed none by over 4%. In narrower gaps the spin reaches further, and the errors are larger: for Se⁺ in Si, in PBEsol, 512 sites on a mesh changed the nearest Si's coupling by about 20%, and a weaker one by over a factor of two. Each PAW file was tested on a few small radicals or free ions, against all-electron X2C in PySCF in the same functional, with the coupling's operator by our own code. Each isotope below has VASP's error in a for the worst test with s-like spin, and for the worst with pure p or d spin, whose a comes from polarisation alone, where there was such a test. Those errors are percentages of the all-electron HSE06 value, and a positive one lies on the side away from zero. With p or d spin, much of r²SCAN's and PBEsol's difference from HSE06 in a is this error in the core's treatment, so b and the atoms' spins compare the functionals more fairly. The field gradients weren't tested in that way. Quadrupole couplings of B, Zn, Ga, Ge and In may be somewhat off. Searching 47 defects again, with three times the random moves, found a state that was over 0.1 eV lower at 5 of their 154 stable charges (3%), all in oxides.", "definitions": "Couplings are for H = S·A·I, with the state's whole spin S, and include the sign of the isotope's magnetic moment. The isotropic part a is the contact term. The axial part b is half of the dipolar principal value of largest size, so an axial tensor has a + 2b along its axis and a − b across it. At g = 2, 28.0 MHz splits a line by 1 mT. Vzz is the electric field gradient's principal value of largest size, and η is |Vxx − Vyy|/|Vzz|. In the methods other than HSE06, b and Vzz are from the principal values whose axes lie nearest to HSE06's. An atom's spin is the net spin, in electrons, of all the space that is nearer to it than to any other atom, so a vacancy's is shared among its neighbours. The parts by angular momentum are those within its PAW sphere, which misses much of a diffuse orbital and can take in some of a neighbour's. Places are in Å from the defect's middle. They and the axes are in the Cartesian frame of the primitive cell below. A small v is a vacancy.", "notes": ["Spin lies in the d shell of Fe. Except in high-spin d⁵ and octahedral d³, the missing orbital term can change its couplings by up to a factor of three, or even their sign."], "structure_in_HSE06": {"in_words": "One Fe lies on a 7-fold site of Hf, with 7 O at 1.96 to 2.49 Å.", "atoms_as_element_x_y_z_spin": ["Fe 0.00 0.00 0.00 4.31", "O 1.62 1.08 0.24 0.14", "O 1.03 -1.49 -0.78 0.14", "O 0.65 -0.67 1.84 0.12", "O -0.75 1.41 -1.46 0.07", "O -1.66 -1.12 0.91 0.07", "O -1.21 1.57 1.16 0.05", "O -1.31 -1.13 -1.78 0.04"]}, "spin_on_all_atoms_by_element": {"HSE06": {"Fe": 4.31, "Hf": 0.03, "O": 0.66}, "DD-PBE0": {"Fe": 4.29, "Hf": 0.03, "O": 0.68}, "r²SCAN": {"Fe": 4.2, "Hf": 0.04, "O": 0.77}, "PBEsol": {"Fe": 4.05, "Hf": 0.06, "O": 0.88}}, "isotopes": {"⁵⁷Fe": {"I": "1/2", "γ/2π_MHz/T": 1.379, "natural_abundance_percent": 2.119, "tests_on_radicals": {"with pure d spin": {"all_electron_a_in_HSE06_MHz": -40.0, "VASP's_error_percent": {"HSE06": -3, "r²SCAN": 23, "PBEsol": 2}}}}, "¹⁷O": {"I": "5/2", "γ/2π_MHz/T": -5.774, "Q_barn": -0.0256, "natural_abundance_percent": 0.038, "tests_on_radicals": {"with s-like spin": {"all_electron_a_in_HSE06_MHz": -275, "VASP's_error_percent": {"HSE06": 3, "r²SCAN": 15, "PBEsol": 6}}, "with pure p spin": {"all_electron_a_in_HSE06_MHz": -58.8, "VASP's_error_percent": {"HSE06": 5, "r²SCAN": 69, "PBEsol": 19}}, "VASP's_error_in_b_in_HSE06_percent": 2}}, "¹⁷⁷Hf": {"I": "7/2", "γ/2π_MHz/T": 1.728, "Q_barn": 3.37, "natural_abundance_percent": 18.6, "tests_on_radicals": {"with pure d spin": "none", "with s-like spin": {"all_electron_a_in_HSE06_MHz": 511, "VASP's_error_percent": {"HSE06": 10, "r²SCAN": 10, "PBEsol": 12}}, "VASP's_error_in_b_in_HSE06_percent": -7}}}, "about_the_shells": "No symmetry was imposed on the runs. The approximate point group has those of the crystal's operations that keep the nearby atoms within 0.07 Å (0.2 Å in a flexible network, if its bonds match), and the main spins and their couplings within 15%, in HSE06 or on a mesh if one was run. Spins and tensors are averaged over it, since the supercell and its k-point often have less symmetry than the defect. Where they split like nuclei by more than that, the group found is too low. A shell is the nuclei of one element that lie about as far from the defect's middle and whose principal values match within about 5% of the largest, by symmetry or by chance. Its values are their mean, and its place, neighbours and axis are those of one of them. Only the defect's own atoms, those with the most spin and the most strongly coupled are given, and none that lies nearly as close to the defect's image in the next cell. The values are for one frozen structure, whose spin can be gathered on fewer atoms than ESR finds. A real centre that hops or tunnels between like distortions shows their average, and one on another of the host's sites may differ.", "approximate_point_group": "C1", "shells": [{"nucleus": "⁵⁷Fe", "count": 1, "role": "the defect's own and the one with the most spin in HSE06", "place_Å": "0.00 0.00 0.00", "neighbours": "6 O at 1.96 to 2.30 Å", "spin_on_each_atom": {"HSE06": 4.311, "DD-PBE0": 4.286, "r²SCAN": 4.196, "PBEsol": 4.055}, "spin_in_its_sphere_in_HSE06": {"s": 0.013, "p": 0.023, "d": 4.223}, "isotropic_a_MHz": {"HSE06": -21.3, "DD-PBE0": -20.9, "r²SCAN": -17.0, "PBEsol": -16.7}, "core's_part_of_a_in_HSE06_MHz": -30.0, "axial_b_MHz": {"HSE06": 0.1, "DD-PBE0": 0.1, "r²SCAN": 0.08, "PBEsol": 0.08}, "principal_values_in_HSE06_MHz": [-21.5, -21.4, -21.1], "axis_of_b_in_HSE06": "-0.41 0.78 0.46"}, {"nucleus": "¹⁷O", "count": 1, "place_Å": "1.62 1.08 0.24", "from_the_nearest_atom_with_the_most_spin_Å": 1.96, "neighbours": "1 Fe at 1.96 Å and 2 Hf at 2.02 to 2.11 Å", "spin_on_each_atom": {"HSE06": 0.142, "DD-PBE0": 0.146, "r²SCAN": 0.16, "PBEsol": 0.178}, "spin_in_its_sphere_in_HSE06": {"s": 0.009, "p": 0.114}, "isotropic_a_MHz": {"HSE06": -14.4, "DD-PBE0": -14.3, "r²SCAN": -16.2, "PBEsol": -13.5}, "core's_part_of_a_in_HSE06_MHz": 3.73, "axial_b_MHz": {"HSE06": -2.9, "DD-PBE0": -2.9, "r²SCAN": -2.93, "PBEsol": -2.64}, "principal_values_in_HSE06_MHz": [-20.2, -12.3, -10.8], "axis_of_b_in_HSE06": "0.85 0.52 0.11", "quadrupole_coupling_eQVzz/h_MHz": {"HSE06": -1.6, "DD-PBE0": -1.58, "r²SCAN": -1.42, "PBEsol": -1.31}, "η_in_HSE06": 0.42}, {"nucleus": "¹⁷O", "count": 1, "place_Å": "0.65 -0.67 1.84", "from_the_nearest_atom_with_the_most_spin_Å": 2.06, "neighbours": "2 Hf at 2.02 to 2.03 Å and 1 Fe at 2.06 Å", "spin_on_each_atom": {"HSE06": 0.12, "DD-PBE0": 0.124, "r²SCAN": 0.133, "PBEsol": 0.145}, "spin_in_its_sphere_in_HSE06": {"s": 0.007, "p": 0.1}, "isotropic_a_MHz": {"HSE06": -11.2, "DD-PBE0": -11.1, "r²SCAN": -12.7, "PBEsol": -10.7}, "core's_part_of_a_in_HSE06_MHz": 3.29, "axial_b_MHz": {"HSE06": -3.63, "DD-PBE0": -3.67, "r²SCAN": -3.78, "PBEsol": -3.63}, "principal_values_in_HSE06_MHz": [-18.5, -8.24, -6.88], "axis_of_b_in_HSE06": "0.32 -0.34 0.88", "quadrupole_coupling_eQVzz/h_MHz": {"HSE06": -1.17, "DD-PBE0": -1.19, "r²SCAN": -1.14, "PBEsol": -1.19}, "η_in_HSE06": 0.84}, {"nucleus": "¹⁷O", "count": 1, "place_Å": "1.03 -1.49 -0.78", "from_the_nearest_atom_with_the_most_spin_Å": 1.97, "neighbours": "1 Fe at 1.97 Å and 2 Hf at 2.05 to 2.11 Å", "spin_on_each_atom": {"HSE06": 0.138, "DD-PBE0": 0.142, "r²SCAN": 0.158, "PBEsol": 0.177}, "spin_in_its_sphere_in_HSE06": {"s": 0.008, "p": 0.11}, "isotropic_a_MHz": {"HSE06": -13.5, "DD-PBE0": -13.4, "r²SCAN": -15.5, "PBEsol": -12.8}, "core's_part_of_a_in_HSE06_MHz": 3.59, "axial_b_MHz": {"HSE06": -2.46, "DD-PBE0": -2.46, "r²SCAN": -2.48, "PBEsol": -2.15}, "principal_values_in_HSE06_MHz": [-18.4, -12.4, -9.69], "axis_of_b_in_HSE06": "-0.50 0.74 0.46", "quadrupole_coupling_eQVzz/h_MHz": {"HSE06": -2.18, "DD-PBE0": -2.16, "r²SCAN": -2.01, "PBEsol": -1.91}, "η_in_HSE06": 0.35}, {"nucleus": "¹⁷O", "count": 1, "place_Å": "-0.75 1.41 -1.46", "from_the_nearest_atom_with_the_most_spin_Å": 2.17, "neighbours": "3 Hf at 2.13 to 2.24 Å and 1 Fe at 2.17 Å", "spin_on_each_atom": {"HSE06": 0.07, "DD-PBE0": 0.072, "r²SCAN": 0.082, "PBEsol": 0.092}, "spin_in_its_sphere_in_HSE06": {"s": 0.005, "p": 0.056}, "isotropic_a_MHz": {"HSE06": -8.43, "DD-PBE0": -8.43, "r²SCAN": -9.89, "PBEsol": -8.6}, "core's_part_of_a_in_HSE06_MHz": 1.78, "axial_b_MHz": {"HSE06": -2.16, "DD-PBE0": -2.19, "r²SCAN": -2.33, "PBEsol": -2.25}, "principal_values_in_HSE06_MHz": [-12.8, -6.57, -5.96], "axis_of_b_in_HSE06": "0.40 -0.62 0.68", "quadrupole_coupling_eQVzz/h_MHz": {"HSE06": -1.17, "DD-PBE0": -1.17, "r²SCAN": -1.12, "PBEsol": -1.16}, "η_in_HSE06": 0.48}, {"nucleus": "¹⁷O", "count": 1, "place_Å": "-1.66 -1.12 0.91", "from_the_nearest_atom_with_the_most_spin_Å": 2.2, "neighbours": "3 Hf at 2.11 to 2.23 Å and 1 Fe at 2.20 Å", "spin_on_each_atom": {"HSE06": 0.071, "DD-PBE0": 0.074, "r²SCAN": 0.082, "PBEsol": 0.093}, "spin_in_its_sphere_in_HSE06": {"s": 0.005, "p": 0.058}, "isotropic_a_MHz": {"HSE06": -7.53, "DD-PBE0": -7.56, "r²SCAN": -8.9, "PBEsol": -7.77}, "core's_part_of_a_in_HSE06_MHz": 1.89, "axial_b_MHz": {"HSE06": -2.56, "DD-PBE0": -2.6, "r²SCAN": -2.75, "PBEsol": -2.78}, "principal_values_in_HSE06_MHz": [-12.7, -5.29, -4.65], "axis_of_b_in_HSE06": "0.78 0.49 -0.39", "quadrupole_coupling_eQVzz/h_MHz": {"HSE06": -0.85, "DD-PBE0": -0.88, "r²SCAN": -0.98, "PBEsol": -1.04}, "η_in_HSE06": 0.5}, {"nucleus": "¹⁷O", "count": 1, "place_Å": "-1.21 1.57 1.16", "from_the_nearest_atom_with_the_most_spin_Å": 2.3, "neighbours": "3 Hf at 2.11 to 2.19 Å and 1 Fe at 2.30 Å", "spin_on_each_atom": {"HSE06": 0.046, "DD-PBE0": 0.047, "r²SCAN": 0.051, "PBEsol": 0.057}, "spin_in_its_sphere_in_HSE06": {"s": 0.004, "p": 0.037}, "isotropic_a_MHz": {"HSE06": -6.73, "DD-PBE0": -6.77, "r²SCAN": -7.71, "PBEsol": -7.2}, "core's_part_of_a_in_HSE06_MHz": 1.15, "axial_b_MHz": {"HSE06": -1.88, "DD-PBE0": -1.9, "r²SCAN": -1.97, "PBEsol": -1.93}, "principal_values_in_HSE06_MHz": [-10.5, -4.9, -4.79], "axis_of_b_in_HSE06": "-0.53 0.70 0.48", "quadrupole_coupling_eQVzz/h_MHz": {"HSE06": -1.07, "DD-PBE0": -1.09, "r²SCAN": -1.15, "PBEsol": -1.21}, "η_in_HSE06": 0.43}, {"nucleus": "¹⁷⁷Hf", "count": 1, "place_Å": "2.78 2.56 -0.50", "from_the_nearest_atom_with_the_most_spin_Å": 3.81, "neighbours": "7 O at 2.02 to 2.26 Å", "spin_on_each_atom": {"HSE06": 0.008, "DD-PBE0": 0.009, "r²SCAN": 0.01, "PBEsol": 0.013}, "spin_in_its_sphere_in_HSE06": {"s": 0.001, "p": 0.001, "d": 0.007}, "isotropic_a_MHz": {"HSE06": 4.52, "DD-PBE0": 4.68, "r²SCAN": 4.96, "PBEsol": 5.77}, "axial_b_MHz": {"HSE06": 0.34, "DD-PBE0": 0.34, "r²SCAN": 0.35, "PBEsol": 0.41}, "principal_values_in_HSE06_MHz": [5.2, 4.2, 4.18], "axis_of_b_in_HSE06": "0.60 0.70 -0.38"}], "agreement_between_methods": {"about": "Each is against HSE06. The overlap is 1 − Σ|s − s′|/Σ(|s| + |s′|) over all atoms, and is 1 where their spins are the same. The counts and the mean are over the shells above that have a principal value of 5 MHz or more in HSE06, and the mean is of the changes' sizes, in the principal value whose axis lies nearest to that of HSE06's largest. DD-PBE0 has nearly HSE06's share of exact exchange in this host, so their agreement is little test.", "DD-PBE0": {"overlap_of_the_atoms'_spins": 1.0, "shells_with_the_same_sign_of_a": "8 of 8", "same_strongest_shell": true, "mean_change_in_the_largest_principal_value_percent": 1}, "r²SCAN": {"overlap_of_the_atoms'_spins": 0.98, "shells_with_the_same_sign_of_a": "8 of 8", "same_strongest_shell": false, "mean_change_in_the_largest_principal_value_percent": 12}, "PBEsol": {"overlap_of_the_atoms'_spins": 0.95, "shells_with_the_same_sign_of_a": "8 of 8", "same_strongest_shell": false, "mean_change_in_the_largest_principal_value_percent": 10}}, "host_crystal": {"space_group": "P2_1/c", "primitive_cell_Å": ["5.1136 0.0000 -0.0068", "0.0000 5.1816 0.0000", "-0.8647 0.0000 5.2237"], "supercell_matrix": [[-1, 2, -1], [1, 2, 1], [2, -1, -1]], "nearest_image_Å": 12.4}, "run_times": ["a rough start in PBEsol or PBEsol+U, an HSE06 relaxation, and the couplings in HSE06 and then in the three other methods, in VASP (144 atoms): 8,829 s on 16 vCPUs (AMD EPYC)."]}